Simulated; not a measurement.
{"formula": "Rb6MgF8", "space_group": "Fm-3m", "property": "electric field gradients and quadrupole couplings", "method": {"name": "r²SCAN", "program": "dft", "known_error": "In our tests on 74 crystals, 83 quadrupole couplings of various elements lay typically 10% from the measured ones, and within 25% four times in five, though small ones can be far off."}, "notes": ["The gradients are for atoms at rest. Vzz is the tensor's principal value of largest size. A coupling is the size of eQVzz/h, for the isotope's tabulated quadrupole moment Q (Stone, IAEA, INDC(NDS)-0833, 2021). A site's number counts its element's sites in the structure's order.", "The remaining notes are on the crystal's structure and ground state.", "The gap of a halide in r²SCAN is typically 25 to 35% too narrow, by our tests."], "structure": {"cell": {"a": 10.932}, "sites": [["Rb", "24d", 0, 0.25, 0.25], ["Mg", "4a", 0, 0, 0], ["F", "8c", 0.25, 0.25, 0.25], ["F", "24e", 0.1877, 0, 0]], "relaxed_in": "r²SCAN", "starting_structure": "a calculated one, made by putting other elements into a structure from the Materials Project or the Crystallography Open Database and relaxing it with the learned potential PET-OMat"}, "values": {"sites": {"Rb": {"Vzz_1e21_V_per_m2": 8.53, "asymmetry": 0.64, "Vzz_axis": "along ⟨110⟩", "isotope": "87Rb", "quadrupole_coupling_size_MHz": 27.5, "highest_NQR_line_MHz": 14.7}, "Mg": {"Vzz_1e21_V_per_m2": 0.0}, "F1": {"Vzz_1e21_V_per_m2": 0.0}, "F2": {"Vzz_1e21_V_per_m2": 2.86, "asymmetry": 0.0}}}, "ground_state": {"method": "r²SCAN", "program": "dft", "energy_above_hull_meV_per_atom": 47, "magnetic_order": "none"}, "run_times": {"this_property": ["r²SCAN single point with electric field gradients (15 atoms, 5×5×5 k-mesh): 7 s on 4 vCPUs (Intel Xeon)."]}}